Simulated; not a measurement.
{"what": "The passage of one Rh atom through monolayer h-BN with a single N vacancy.", "series": ["Metals through monolayer h-BN with a single N vacancy (the metal changes)", "Rh through openings in monolayer h-BN (the opening changes)"], "method": "Plane-wave PAW DFT in our DFT code, with a smooth cutoff about 510 eV, Gaussian smearing of 0.01 eV, a dipole correction and a search for lower electronic states at each minimum and top. Structures, and every value that names no other method, are from r²SCAN+rVV10 on Γ alone, at its own lattice constant. The values of HSE06+rVV10, rev-vdW-DF2, RPBE are single points at those structures, and not their own minima or saddles. HSE06's rVV10 has our DFT code's own fitted damping. RPBE has no dispersion. The periodic cell is neutral, with one guest, and the sheet free-standing, with no substrate, metal film or field. Energies are static, with no zero-point or thermal terms, and with collinear spin and no spin–orbit coupling.", "search": "The learned potential PET-MAD-S 1.6 proposed the structures: it dropped the atom on up to ten spots of each face (or of one, where they're alike) and put it at 16 random places in the sheet, all within 2.3 Å of the defect's middle, and relaxed 15 ways through, of which 1 had its minima relaxed in DFT. The minima and tops given here were then relaxed in r²SCAN+rVV10, with every atom free and the cell fixed, the tops by a climbing elastic band. The atom was also dropped into the widest channel in r²SCAN+rVV10 itself. The path is the lowest over all those hops, which may be joined through copies by symmetry. Hops that looked far lower than the highest weren't climbed. No path was tried on which the atom stays behind in place of one of the sheet's, so a lower route may exist.", "lab_check": "The barriers are unchecked, as we found no measured one for a metal's passage through a known opening. Against related measurements, mostly on supported sheets or bulk crystals, r²SCAN+rVV10 missed two of our marks. Taking a top under the free atom's energy plus 0.3 eV as passable, it gave 4 of 5 reported outcomes (3 of them inferred with DFT's help), but not the only one that was blocked, Au at bilayer silica. For K on graphene it gave a binding 46% (0.46 eV) stronger, and a height just over 7% lower, than those on graphite, against marks of 25% and 7%. It met our marks on 6 bond lengths in graphene's holes (1.2% off on average; 4 are EXAFS fits of N-doped carbon powders) and on adatoms' sites and magnetism (5 of 6 right, but not Co's site).", "known_errors": "The search can miss a lower path or minimum. A second one, with other random starts and twice the effort, moved 5 of 58 random cases' barriers by over 0.1 eV: one down by 0.4 eV (53%), and four up by 8 to 14%. Another learned potential led DFT to a barrier over 0.1 eV lower in 2 of 27 (by 4 to 5%), and to such a deeper minimum in 1 of 28 (by 7% of its binding). Cells about twice as large moved 10 barriers by 0.05 eV on average (1.5% of their mean, but 45% of the smallest), and their binding energies by up to 7%, though the cases that depend most on the k-mesh weren't among them. In 4 cases VASP, on the same structures, differed by up to 0.02 eV in the barrier (at most 8%) and up to 0.13 eV in the binding energy (29% of that one).", "definitions": "A minimum counts if the guest has pulled none of the sheet's atoms from its place and lies within 3.1 Å of the defect's axis, or else only where no other was found. A landing is the lowest such one that an atom dropped from that side relaxed into, which can lie within the sheet, or at which the proposed paths stopped at over 0.5 Å from the middle on that side, if the way from there has the same top. A barrier is the path's top over that landing, so it leaves out the energy to get away again afterwards. The binding energy is the free atom's and the empty sheet's, less that of the deepest minimum that counts, which needn't lie on the path. A height is over the sheet's middle plane, as that lies about the atom. The solid metal is fcc Rh.", "empty_sheet": {"cell": "B36N35", "unstrained_lattice_constant_A": 2.499, "faces_are_alike": false, "widest_straight_channel_radius_to_the_nuclei_A": 1.39, "buckling_A": 0.49, "cell_moment_muB": {"r²SCAN+rVV10": 1.0, "HSE06+rVV10": 1.0, "rev-vdW-DF2": 1.0, "RPBE": 1.0}, "highest_filled_and_lowest_empty_level_from_the_upper_vacuum_eV": {"r²SCAN+rVV10": [-3.67, -2.22], "HSE06+rVV10": [-3.92, -2.13]}, "about": "This is the lowest form that was found from starts near the plain cut. One whose atoms have hopped to other sites could be lower.", "largest_move_as_the_opening_relaxed_A": 0.35}, "free_atom_moment_muB": {"r²SCAN+rVV10": 3.0, "HSE06+rVV10": 3.0, "rev-vdW-DF2": 3.0, "RPBE": 3.0}, "outcome": "In r²SCAN+rVV10 the opening holds the atom 6.4 eV more tightly than the perfect sheet does, so getting away costs more than passing.", "energies": {"barrier_from_above_eV": {"r²SCAN+rVV10": 4.13, "HSE06+rVV10": 4.31, "rev-vdW-DF2": 4.02, "RPBE": 4.24}, "barrier_from_below_eV": {"r²SCAN+rVV10": 4.13, "HSE06+rVV10": 4.31, "rev-vdW-DF2": 4.03, "RPBE": 4.25}, "binding_energy_eV": {"r²SCAN+rVV10": 7.37, "HSE06+rVV10": 7.1, "rev-vdW-DF2": 7.59, "RPBE": 6.64}, "top_over_the_free_atom_eV": {"r²SCAN+rVV10": -3.24, "HSE06+rVV10": -2.79, "rev-vdW-DF2": -3.57, "RPBE": -2.4}, "deepest_minimum_over_the_solid_metal_eV": {"r²SCAN+rVV10": -1.59}, "top_over_the_solid_metal_eV": {"r²SCAN+rVV10": 2.55}, "deepest_minimum_over_an_adatom_on_the_perfect_sheet_eV": {"r²SCAN+rVV10": -6.37, "HSE06+rVV10": -6.15, "rev-vdW-DF2": -6.26, "RPBE": -6.05}, "top_over_an_adatom_on_the_perfect_sheet_eV": {"r²SCAN+rVV10": -2.24, "HSE06+rVV10": -1.84, "rev-vdW-DF2": -2.24, "RPBE": -1.81}}, "agreement": {"barrier_from_above": "The 4 functionals span 0.29 eV (7% of r²SCAN+rVV10's value), and agree on the sign.", "binding_energy": "The 4 functionals span 0.95 eV (13% of r²SCAN+rVV10's value), and agree on the sign.", "top_over_the_free_atom": "The 4 functionals span 1.17 eV (36% of r²SCAN+rVV10's value), and agree on the sign."}, "rates": {"about": "log₁₀ of the passages a second of an atom at the upper landing, by Arrhenius's law with an assumed, and not calculated, attempt frequency of 10¹³ per second. It leaves out getting away on the far side, and the atom's leaving by easier ways.", "at_100_C": {"r²SCAN+rVV10": -42.8, "HSE06+rVV10": -45.2, "rev-vdW-DF2": -41.3, "RPBE": -44.3, "spread_in_decades": 3.9}, "at_400_C": {"r²SCAN+rVV10": -17.9, "HSE06+rVV10": -19.3, "rev-vdW-DF2": -17.1, "RPBE": -18.7, "spread_in_decades": 2.2}}, "landing_from_above": {"height_A": 1.45, "nearest_neighbours_A": {"B": [1.95, 1.95, 1.95]}, "guest_hirshfeld_moment_muB": 0.0, "guest_bader_charge_e": -0.76, "largest_move_of_a_sheet_atom_A": 0.97, "cell_moment_muB": {"r²SCAN+rVV10": 0.0, "HSE06+rVV10": 0.0, "rev-vdW-DF2": 0.0, "RPBE": 0.0}, "highest_filled_and_lowest_empty_level_from_the_upper_vacuum_eV": {"r²SCAN+rVV10": [-5.34, -2.06], "HSE06+rVV10": [-5.86, -1.93]}}, "landing_from_below": {"height_A": -1.45, "nearest_neighbours_A": {"B": [1.95, 1.95, 1.95]}, "guest_hirshfeld_moment_muB": 0.0, "guest_bader_charge_e": -0.76, "largest_move_of_a_sheet_atom_A": 0.8, "cell_moment_muB": {"r²SCAN+rVV10": 0.0, "HSE06+rVV10": 0.0, "rev-vdW-DF2": 0.0, "RPBE": 0.0}, "highest_filled_and_lowest_empty_level_from_the_upper_vacuum_eV": {"r²SCAN+rVV10": [-5.65, -2.37], "HSE06+rVV10": [-6.19, -2.25]}}, "top_of_the_path": {"height_A": -0.32, "nearest_neighbours_A": {"B": [1.82, 1.82, 1.82]}, "guest_hirshfeld_moment_muB": 0.0, "guest_bader_charge_e": -1.39, "largest_move_of_a_sheet_atom_A": 1.15, "cell_moment_muB": {"r²SCAN+rVV10": 0.0, "HSE06+rVV10": 0.0, "rev-vdW-DF2": 0.0, "RPBE": 0.0}, "highest_filled_and_lowest_empty_level_from_the_upper_vacuum_eV": {"r²SCAN+rVV10": [-4.1, -1.89], "HSE06+rVV10": [-4.49, -1.7]}, "energy_of_bending_the_sheet_alone_eV": 3.88}, "path": {"about": "From above to below, in r²SCAN+rVV10. Energies count from the landing from above, and the images' include the smearing's entropy.", "steps": [{"minimum_eV": 0.0, "height_A": 1.45, "nearest_neighbours_A": {"B": [1.95, 1.95, 1.95]}}, {"hop": "climbed", "top_eV": 4.13, "images_height_A": [1.45, 1.37, 1.09, -0.32, -1.3, -1.45], "images_eV": [0.0, 0.37, 1.42, 4.13, 0.34, 0.0], "images_cell_moment_muB": [0, 0, 0, 0, 0, 0]}, {"minimum_eV": 0.0, "height_A": -1.45, "nearest_neighbours_A": {"B": [1.95, 1.95, 1.95]}}], "crosses_this_far_from_the_axis_A": 0.0}, "structures": {"about": "Cartesian positions in Å, from r²SCAN+rVV10, of the guest and of 24 of the sheet's atoms about its way.", "cell": [[14.996, 0.0, 0.0], [-7.498, 12.987, 0.0], [0.0, 0.0, 14.0]], "empty": ["B -1.09 0.70 0.12", "B -2.47 2.87 -0.01", "N -1.21 2.15 -0.03", "B 1.24 -3.60 -0.13", "B 0.00 -1.43 -0.35", "N 1.23 -2.14 -0.17", "B 1.09 0.70 0.12", "N 2.39 0.00 0.14", "B 0.00 2.91 -0.05", "N 1.21 2.15 -0.03", "N 0.00 4.34 -0.08", "B 2.47 -1.44 0.01", "N 3.73 -2.16 0.04", "B 3.68 0.71 0.12", "B 2.47 2.87 -0.01", "N 3.72 2.15 0.07", "N -3.73 -2.16 0.03", "B -3.68 0.71 0.12", "N -2.39 0.00 0.14", "N -3.72 2.15 0.07", "B -1.24 -3.60 -0.13", "N 0.00 -4.33 -0.15", "B -2.47 -1.44 0.00", "N -1.23 -2.14 -0.17"], "landing_from_above": ["Rh 0.01 0.00 1.79", "B -1.34 0.78 0.62", "B -2.51 2.89 0.08", "N -1.26 2.19 0.28", "B 1.25 -3.62 0.06", "B 0.00 -1.55 0.62", "N 1.26 -2.19 0.27", "B 1.35 0.78 0.61", "N 2.52 0.00 0.26", "B 0.00 2.89 0.21", "N 1.27 2.18 0.27", "N 0.00 4.33 0.02", "B 2.50 -1.45 0.20", "N 3.75 -2.16 0.00", "B 3.76 0.72 0.05", "B 2.51 2.89 0.06", "N 3.75 2.17 0.01", "N -3.75 -2.16 0.03", "B -3.76 0.72 0.08", "N -2.52 0.00 0.29", "N -3.75 2.17 0.03", "B -1.25 -3.62 0.07", "N 0.00 -4.33 0.02", "B -2.50 -1.45 0.22", "N -1.26 -2.19 0.28"], "landing_from_below": ["Rh 0.00 0.01 -1.80", "B -1.35 0.78 -0.62", "B -2.50 2.89 -0.06", "N -1.27 2.19 -0.27", "B 1.25 -3.62 -0.08", "B 0.00 -1.55 -0.63", "N 1.26 -2.19 -0.30", "B 1.34 0.78 -0.63", "N 2.53 0.00 -0.29", "B 0.00 2.89 -0.20", "N 1.26 2.19 -0.28", "N 0.00 4.32 0.00", "B 2.50 -1.45 -0.22", "N 3.75 -2.16 -0.02", "B 3.76 0.72 -0.08", "B 2.51 2.89 -0.08", "N 3.75 2.17 -0.04", "N -3.75 -2.16 -0.02", "B -3.76 0.72 -0.07", "N -2.53 0.00 -0.28", "N -3.75 2.17 -0.01", "B -1.25 -3.62 -0.09", "N 0.00 -4.33 -0.04", "B -2.50 -1.45 -0.22", "N -1.26 -2.19 -0.29"], "top_of_the_path": ["Rh 0.00 0.00 -0.90", "B -1.57 0.91 -0.90", "B -2.54 2.95 -0.18", "N -1.33 2.29 -0.59", "B 1.28 -3.68 -0.18", "B 0.00 -1.82 -0.90", "N 1.32 -2.30 -0.59", "B 1.58 0.91 -0.90", "N 2.65 0.01 -0.59", "B 0.00 2.94 -0.46", "N 1.33 2.29 -0.59", "N 0.00 4.34 -0.10", "B 2.54 -1.47 -0.46", "N 3.76 -2.17 -0.11", "B 3.83 0.73 -0.18", "B 2.54 2.95 -0.18", "N 3.78 2.18 -0.07", "N -3.76 -2.17 -0.11", "B -3.82 0.73 -0.18", "N -2.65 0.01 -0.59", "N -3.78 2.18 -0.06", "B -1.28 -3.68 -0.18", "N 0.00 -4.36 -0.07", "B -2.54 -1.47 -0.46", "N -1.32 -2.30 -0.59"]}, "run_times": ["relaxation with r²SCAN+rVV10 in our DFT code (2 atoms): 4 s on 8 vCPUs (AMD EPYC).", "starting structures, relaxed by the learned potential PET-MAD-S 1.6 (71 atoms): 65 s on 4 vCPUs (AMD EPYC).", "r²SCAN+rVV10 relaxations in our DFT code, with searches for lower electronic states, 19 runs (71 to 72 atoms): 63 to 160 s each on 16 vCPUs (AMD EPYC).", "a search for resting places and paths, by the learned potential PET-MAD-S 1.6 (72 atoms): 623 s on 8 vCPUs (AMD EPYC).", "r²SCAN+rVV10 climbing elastic band in our DFT code, with a search for lower electronic states at its top (72 atoms): 189 s on 16 vCPUs (AMD EPYC).", "single points in our DFT code, with searches for lower electronic states, by r²SCAN+rVV10, rev-vdW-DF2, RPBE, 5 runs (1 to 72 atoms): 53 to 115 s each on 16 vCPUs (AMD EPYC).", "HSE06+rVV10 single point in our DFT code, started from r²SCAN+rVV10's, with searches for lower electronic states, 5 runs (1 to 72 atoms): 14 to 25 s each on one H200.", "single points in our DFT code, with searches for lower electronic states, by r²SCAN+rVV10 (71 atoms): 62 s on 16 vCPUs (AMD EPYC).", "r²SCAN+rVV10 relaxation of the solid metal in our DFT code (1 atoms): 10 s on 8 vCPUs (AMD EPYC)."]}